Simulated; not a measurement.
{"formula": "Ba3TiS5", "space_group": "I4/mcm", "property": "point defect", "of": {"defect": "interstitial S"}, "method": {"name": "DD-RSH-CAM supercell at one k-point, with the atoms held where r²SCAN+rVV10 left them after a search in PBEsol, and corrected for its size", "program": "VASP 6.6.1, with our DFT code for the band gap and the permittivities, and pydefect 0.10.1 for the correction", "known_error": "This sort of defect wasn't checked systematically, but donors' levels deeper than 0.1 eV were 0.4 eV from measured ones on average, and anion vacancies' 0.2 eV."}, "notes": ["Charges from +2 to −2 were calculated, in a supercell of 72 atoms whose images lie 11.9 Å apart. There, at one mean-value k-point, away from Γ, VASP relaxed 16 defect structures with PBEsol, and then, with r²SCAN+rVV10, the best at each charge that the defect held. A relaxation stops, often at its first step in the second functional, once it is predicted to gain under 4 meV more in the first or 8 meV in the second, and that gain is counted. One that runs out of steps may have up to 50 meV left. The size correction (after Kumagai and Oba) uses a static permittivity of 14 to 24 by axis.", "Each charge's spin was chosen at a k-point that splits degenerate levels, and in PBEsol unless another came close there, so a higher one may be the true one. Only its likeliest places were calculated, so a lower one may have been missed. Only the nearest neighbours are listed, so longer bonds may be left out.", "The remaining notes are on the crystal's structure and ground state.", "The gap in r²SCAN+rVV10 is typically 20 to 30% too narrow, by our tests."], "caution": "Some of these results are doubtful; see the notes after them.", "structure": {"cell": {"a": 8.421, "c": 13.869}, "sites": [["Ba", "4a", 0, 0, 0.25], ["Ba", "8h", 0.1612, 0.6612, 0], ["Ti", "4b", 0, 0.5, 0.25], ["S", "4c", 0, 0, 0], ["S", "16l", 0.1492, 0.6492, 0.3478]], "relaxed_in": "r²SCAN+rVV10", "starting_structure": "a measured one from the Crystallography Open Database"}, "values": {"host_band_gap_eV": 2.72, "stable_charges": [2, 1, 0, -2], "transition_levels": [{"charges": "+2/+1", "above_valence_band_eV": 0.41, "below_conduction_band_eV": 2.31}, {"charges": "+1/0", "above_valence_band_eV": 0.51, "below_conduction_band_eV": 2.2}, {"charges": "0/-2", "above_valence_band_eV": 2.29, "below_conduction_band_eV": 0.43}]}, "ground_state": {"method": "r²SCAN+rVV10", "program": "our DFT code", "energy_above_hull_meV_per_atom": 0, "magnetic_order": "none"}, "notes_on_the_results": {"notes": ["VASP then ran DD-RSH-CAM on five of the defect's structures and on the perfect cell, with the atoms held. Those are the states that were stable in r²SCAN or might become so, and the hybrid hasn't tested any other charge. The valence-band top is the perfect cell's highest level, moved by r²SCAN's step from its k-point to the true top, and the gap of 2.7 eV is DD-RSH-CAM's by our DFT code. DD-RSH-CAM's share of exact exchange falls from 100% at short range to 18% at long range, which is the inverse of the crystal's electronic permittivity, and is half way between at 0.4 Å. Where a band edge is made of d levels whose shell isn't full, DD-RSH-CAM's gap can be far too wide: by 1 to 3 eV in the monoxides from MnO to NiO (Liu et al., 2020, J. Phys.: Condens. Matter 32, 015502). In our tests it is 0.7 eV too wide in TiO₂, whose shell is empty, and in LiCoO₂, whose cobalt has no moment, it is 6.5 eV where HSE06 gives 4.2.", "As the Fermi level rises through the gap, the defect's charge goes from +2 to +1, then 0, then −2. (+2/+1) lies 0.41 eV above the valence-band top and 2.31 eV below the conduction-band bottom. (+1/0) lies 0.51 eV above the valence-band top and 2.20 eV below the conduction-band bottom. (0/−2) lies 2.29 eV above the valence-band top and 0.43 eV below the conduction-band bottom. It takes more than one electron at once (negative U), and there the charge −1 lies 0.27 eV higher.", "Counting from the valence-band top, the study from r²SCAN+rVV10's energies, in HSE06's gap of 2.2 eV, has (+2/+1) at 0.03 eV; (+1/0) at 0.32 eV; (0/−2) at 1.93 eV. That puts (+2/+1) 2.18 eV, (+1/0) 1.89 eV and (0/−2) 0.27 eV below HSE06's conduction-band bottom.", "At a charge of −2, it has 1 Ti at 2.31 Å and 3 Ba at 2.85 to 3.09 Å, and one S atom has moved 1.4 Å away from it. At a charge of 0, it has 1 S at 2.06 Å, and one S atom has moved 1.0 Å away from it. At a charge of +1, with one unpaired electron and 78% of the atoms' spin on two S, it has 1 S at 2.00 Å, and one S atom has moved 1.0 Å away from it. At a charge of +2, it has 2 S at 2.06 to 2.16 Å.", "At a charge of +1, DD-RSH-CAM leaves a force of 0.9 eV/Å, net of any in the perfect cell, on an atom, so that state might gain up to some tenths of an eV by relaxing.", "Not every starting structure settled in the search for a distortion that traps a hole at a charge of −2, so a lower state at a charge of −1 may have been missed.", "The charge +1 is stable by only 0.05 eV, which is within this method's error, so it may not be stable at all."]}, "run_times": {"this_property": ["Our DFT code, r²SCAN DFPT permittivity and Born charges with their ground state (18 atoms, 32 k-points, further k-points of its own for the field's response): 24 s on 16 vCPUs (AMD EPYC).", "Our DFT code, RPA@r²SCAN dielectric matrix at one q-point with its ground state (18 atoms, 1 k-point, 2,051 empty bands, 150 eV screening cutoff): 50 s on 16 vCPUs (AMD EPYC).", "Our DFT code, DD-RSH-CAM single point (18 atoms, 3×3×3 k-mesh): 86 s on 16 vCPUs (AMD EPYC).", "Our DFT code, DD-RSH-CAM's screened stand-in single point with band energies (18 atoms, 3×3×3 k-mesh, bands at 3 k-points): 2.5 min on 16 vCPUs (AMD EPYC).", "Our DFT code, r²SCAN single point, 2 runs (18 atoms): 11 s (3×3×3 k-mesh) and 15 s (75 k-points) on 4 vCPUs (AMD EPYC).", "Our DFT code, r²SCAN single point with band energies (18 atoms, 3×3×3 k-mesh, bands at 38 k-points): 11 s on 16 vCPUs (AMD EPYC).", "Our DFT code, r²SCAN single point with band energies, 2 runs (18 atoms): 17 s (75 k-points, bands at 4 k-points) and 19 s (3×3×3 k-mesh, bands at 17 k-points) on 4 vCPUs (AMD EPYC).", "Our DFT code, HSE06 single point with band energies (18 atoms, 3×3×3 k-mesh, bands at 3 k-points): 1.9 min on 16 vCPUs (AMD EPYC).", "Our DFT code, r²SCAN DFPT Γ-point phonons, permittivity and Born charges with their ground state (18 atoms, 32 k-points, further k-points of its own for the field's response): 56 s on 16 vCPUs (AMD EPYC).", "pydefect, finite-size charge corrections, 28 runs: 2 to 7 s each on 4 vCPUs (AMD EPYC), summing to 97 s.", "Its runs, timed or not, include those on the perfect crystal, and the semilocal search for the defect's structures."]}}